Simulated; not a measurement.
{"formula": "Tl2InTiBr6", "space_group": "P-1", "property": "effective masses", "method": {"name": "r²SCAN+U+rVV10 without spin–orbit coupling or phonons, as the bare bands' conductivity masses, averaged over each edge's carriers at 300 K", "program": "The DFT code and BoltzTraP2 26.3.1", "known_error": "We have no test on magnets, whose masses depend strongly on the functional and the U."}, "notes": ["A carrier's mass is the harmonic mean over directions.", "The distance to the next band is the least at one k-point, among the states within 0.1 eV of the edge.", "A density-of-states mass is that of one band with both spins which would hold as many carriers.", "Spin–orbit coupling on its heavy atoms can change the masses markedly.", "The moments are held in their order, which a real crystal may have lost at 300 K. Another order, even of nearly the same energy, can halve or double a heavy mass.", "These masses can depend strongly on the U, and with the same U two codes differed by a quarter in one of our tests. Real carriers in such a crystal may hop as small polarons, which are left out.", "Coordinates of k are in the reciprocal axes of the conventional cell.", "The remaining notes are on the crystal's structure and ground state.", "In our tests on five chlorides and bromides, the gap in r²SCAN with a U was up to 1.5 eV too narrow.", "r²SCAN+U+rVV10 can choose the wrong magnetic order, or give one to a crystal that really has none.", "A U can give moments to a compound with one d electron that really has none, as it does the metal SrVO₃, and VO₂, whose ions really pair.", "With a U, an order of the d orbitals can distort a crystal far more than it really does."], "caution": "The crystal's structure or ground state is in some doubt; see the notes after the results.", "structure": {"cell": {"a": 7.273, "b": 7.328, "c": 7.385, "alpha": 68.14, "beta": 68.19, "gamma": 68.27}, "sites": [["Tl", "2i", 0.2564, 0.2467, 0.2578], ["In", "1a", 0, 0, 0], ["Ti", "1h", 0.5, 0.5, 0.5], ["Br", "2i", 0.1743, 0.371, 0.6849], ["Br", "2i", 0.3081, 0.8243, 0.6328], ["Br", "2i", 0.3727, 0.6925, 0.1768]], "relaxed_in": "r²SCAN+U+rVV10 (U = 1.4 eV on Ti)", "starting_structure": "a calculated one from the Alexandria database"}, "values": {"electron_mass_mₑ": 2.1, "electron_masses_by_direction_mₑ": {"at 8° from [101]": 1.2, "at 19° from [10−1]": 2.4, "at 19° from the normal to the ac plane": 6.8}, "electron_density_of_states_mass_mₑ": 1.3, "effective_density_of_conduction_states_at_300_K_per_cm3": 3.9e+19, "conduction_bottom_at": "zone-boundary point k = (0, 0.5, 0)", "distance_to_the_next_conduction_band_of_its_spin_eV": 0.05, "distance_to_the_conduction_bottom_of_the_other_spin_eV": 0.69, "hole_mass_mₑ": 3.0, "hole_masses_by_direction_mₑ": {"at 13° from b": 2.2, "at 23° from [1−10]": 2.5, "at 9° from the normal to the ab plane": 6.9}, "hole_density_of_states_mass_mₑ": 2.4, "effective_density_of_valence_states_at_300_K_per_cm3": 9.3e+19, "valence_top_at": "near k = (0.52, 0.56, 0.31)", "distance_to_the_next_valence_band_of_its_spin_eV": 0.16, "distance_to_the_valence_top_of_the_other_spin_eV": 0.17}, "ground_state": {"method": "r²SCAN+U+rVV10", "program": "dft", "energy_above_hull_meV_per_atom": 33, "magnetic_order": "ferromagnetic", "kind_of_order_is_decided_in_this_method": false}, "notes_on_the_results": {"notes": ["The remaining notes are on the crystal's structure and ground state.", "The crystal's relaxation began in space group R3 with 10 atoms in the primitive cell, and didn't keep that symmetry.", "The magnetic order is undecided, since the lowest states are too close to rank with confidence. The spins lie 7.3 Å or more apart and hardly couple, so they would be paramagnetic at all but the lowest temperatures.", "The gap depends on the order: in r²SCAN+U+rVV10 and on the same k-points, another state, with opposed spins and no net moment, has a gap that is 0.18 eV wider."]}, "run_times": {"this_property": ["r²SCAN+U+rVV10 single point with band energies, 6 runs (10 atoms, 144 k-points, spin-polarised): from 27 s (bands at 1 k-point) to 1.9 min (bands at 320 k-points) on 16 vCPUs, summing to 6.1 min.", "BoltzTraP2, band interpolation and Boltzmann transport (10 atoms, 5 bands, 485 irreducible k-points): 7 s on 4 vCPUs (AMD EPYC).", "Together these used 98 vCPU-minutes."]}}